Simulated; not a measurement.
{"series": "Core levels after adsorption of CH2 on bare silicides and aluminides", "what_changes": "the compound", "about": "These values are gathered from the members' own records, and the series may have further members that aren't given here. A pair of members is compared in the methods that have both. The methods disagree on it if two put it in opposite orders, each by more than any stated margin, and it's otherwise too close to tell if one is within that margin. Signs are counted likewise. A percentage is null where the mean size is within the margin. Agreement between methods doesn't show that they're right.", "quantities": [{"quantity": "C 1s binding energy from the Fermi level, in eV", "methods_and_checks": ["Plane-wave PAW DFT in VASP 6.6.1, as the difference of total energies with and without a core hole, corrected on a surface for the hole's periodic images. Each functional takes the same structure, which r²SCAN+rVV10 in our DFT code relaxed, mostly from a learned potential's proposal. Each element's binding energies are tied to one measured line, so the functionals' agreement on their size shows little, and it's their changes between members that test them. The runs have a frozen core, and on our test molecules r²SCAN's 2p shifts of Al, Si, P and S were on average 6 to 7% larger than all-electron PySCF's, by up to 0.6 eV, and some metals' were off by as large a share or more. A small shift whose initial- and final-state parts nearly cancel can be off by a larger one. A member with unlike atoms of an element gives the sort that its note names. Unless the quantity names an element, that atom can be of another element from one member to the next, as the one that binds comes first. Outside metals each face has its own zero, its vacuum level, so a change of binding energy between faces includes that of their potentials, and spectra wouldn't show it as it stands. Members can differ in their site and coverage, and their own records have the known errors."], "members": [{"member": "bare C54-TiSi₂(001)", "note": "1s of C in CH2, bonded to 2 H, and to 2 Si and Ti of the surface; its sort is unchecked against measurements", "r²SCAN": 284.38, "RPBE": 284.37, "PBEsol": 284.47}, {"member": "bare CoSi₂(111), ending in a Si–Co–Si trilayer", "note": "1s of C in CH2, bonded to 2 H, and to Si and Co of the surface; its sort is unchecked against measurements", "r²SCAN": 282.4, "RPBE": 282.53, "PBEsol": 282.66}, {"member": "bare NiAl(110)", "note": "1s of C in CH2, bonded to 2 H, and to 2 Ni and Al of the surface; its sort is unchecked against measurements", "r²SCAN": 283.0, "RPBE": 283.11, "PBEsol": 283.25}, {"member": "bare RuAl(110)", "note": "1s of C in CH2, bonded to 2 H, and to 2 Ru and Al of the surface; its sort is unchecked against measurements", "r²SCAN": 283.09, "RPBE": 283.19, "PBEsol": 283.3}], "agreement": {"margin": 0.1, "all methods": {"on_each_member's_sign": {"agree": 4, "disagree": 0}, "on_each_pair's_order": {"agree": 5, "disagree": 0, "too_close_to_tell": 1}}, "RPBE against r²SCAN": {"on_each_member's_sign": {"agree": 4, "disagree": 0}, "on_each_pair's_order": {"agree": 5, "disagree": 0, "too_close_to_tell": 1}, "mean_difference": 0.0825, "mean_absolute_difference_as_percent_of_the_mean_size": 0.0, "mean_absolute_difference_in_changes_between_members_as_percent_of_their_mean_size": 7.1}, "PBEsol against r²SCAN": {"on_each_member's_sign": {"agree": 4, "disagree": 0}, "on_each_pair's_order": {"agree": 5, "disagree": 0, "too_close_to_tell": 1}, "mean_difference": 0.203, "mean_absolute_difference_as_percent_of_the_mean_size": 0.1, "mean_absolute_difference_in_changes_between_members_as_percent_of_their_mean_size": 9.1}}}, {"quantity": "shift from the substrate's own line, of a surface atom that the species has changed, in eV", "methods_and_checks": ["Plane-wave PAW DFT in VASP 6.6.1, as the difference of total energies with and without a core hole, corrected on a surface for the hole's periodic images. Each functional takes the same structure, which r²SCAN+rVV10 in our DFT code relaxed, mostly from a learned potential's proposal. Each element's binding energies are tied to one measured line, so the functionals' agreement on their size shows little, and it's their changes between members that test them. The runs have a frozen core, and on our test molecules r²SCAN's 2p shifts of Al, Si, P and S were on average 6 to 7% larger than all-electron PySCF's, by up to 0.6 eV, and some metals' were off by as large a share or more. A small shift whose initial- and final-state parts nearly cancel can be off by a larger one. A member with unlike atoms of an element gives the sort that its note names. Unless the quantity names an element, that atom can be of another element from one member to the next, as the one that binds comes first. Outside metals each face has its own zero, its vacuum level, so a change of binding energy between faces includes that of their potentials, and spectra wouldn't show it as it stands. Members can differ in their site and coverage, and their own records have the known errors."], "members": [{"member": "bare C54-TiSi₂(001)", "note": "2p3/2 of surface Ti bonded to 8 Si, and to C of the species; its sort is unchecked against measurements", "r²SCAN": 0.34, "RPBE": 0.32, "PBEsol": 0.33}, {"member": "bare CoSi₂(111), ending in a Si–Co–Si trilayer", "note": "2p3/2 of surface Co bonded to 7 Si, and to C of the species; its sort is unchecked against measurements", "r²SCAN": -0.17, "RPBE": -0.17, "PBEsol": -0.16}, {"member": "bare NiAl(110)", "note": "2p3/2 of surface Ni bonded to 6 Al and 4 Ni, and to C of the species; its sort is unchecked against measurements", "r²SCAN": -0.07, "RPBE": -0.09, "PBEsol": -0.09}, {"member": "bare RuAl(110)", "note": "3d5/2 of surface Ru bonded to 6 Al and 4 Ru, and to C of the species; its sort is unchecked against measurements", "r²SCAN": 0.3, "RPBE": 0.27, "PBEsol": 0.27}], "agreement": {"margin": 0.1, "all methods": {"on_each_member's_sign": {"agree": 3, "disagree": 0, "too_close_to_tell": 1}, "on_each_pair's_order": {"agree": 4, "disagree": 0, "too_close_to_tell": 2}}, "RPBE against r²SCAN": {"on_each_member's_sign": {"agree": 3, "disagree": 0, "too_close_to_tell": 1}, "on_each_pair's_order": {"agree": 4, "disagree": 0, "too_close_to_tell": 2}, "mean_difference": -0.0175, "mean_absolute_difference_as_percent_of_the_mean_size": 8.0, "mean_absolute_difference_in_changes_between_members_as_percent_of_their_mean_size": 4.7}, "PBEsol against r²SCAN": {"on_each_member's_sign": {"agree": 3, "disagree": 0, "too_close_to_tell": 1}, "on_each_pair's_order": {"agree": 4, "disagree": 0, "too_close_to_tell": 2}, "mean_difference": -0.0125, "mean_absolute_difference_as_percent_of_the_mean_size": 8.0, "mean_absolute_difference_in_changes_between_members_as_percent_of_their_mean_size": 6.8}}}]}